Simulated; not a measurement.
{"formula": "MnTa4S8", "space_group": "P6_3/mmc", "property": "Bader charges", "method": {"name": "r²SCAN, with Bader's analysis of the density", "program": "our DFT code", "known_error": "In our tests on over 100 crystals, our DFT code's and VASP's mean charges of an element differed by 0.01 e in the median, and by about 0.3 e at most, in perchlorates, where our DFT code's match a calculation with all the electrons."}, "notes": ["Sites are numbered by element in the order of the structure's list, and are given only where an element's atoms differ by 0.05 e or more.", "A Bader charge is not an oxidation state: in a salt it's usually smaller, and in an alloy it also counts how the atoms share the space.", "Our own script averages the atoms' charges, and gives any maximum of the density on a bond between two like atoms of a non-metal or metalloid to those atoms.", "Electrons between the atoms, as in an electride, count as an atom's unless the density has a maximum there.", "The values leave out spin–orbit coupling.", "The remaining notes are on the crystal's structure and ground state.", "Without a U, r²SCAN can turn an insulating sulfide or selenide with moments into a metal, as r²SCAN did GaV₄S₈ in our tests, though most such metals had no gap in HSE06 either.", "r²SCAN can give a metal moments that are too large, or that the real one lacks, and can choose the wrong order."], "values": {"mean_charges_e": {"Mn": 1.28, "Ta": 1.74, "S": -1.03}, "charges_of_unlike_sites_e": {"S1": -0.95, "S2": -1.05}, "mean_basin_volumes_Å3": {"Mn": 11.0, "Ta": 13.0, "S": 22.5}}, "structure": {"cell": {"a": 6.678, "c": 12.568}, "sites": [["Mn", "2a", 0, 0, 0], ["Ta", "2b", 0, 0, 0.25], ["Ta", "6h", 0.4933, 0.9866, 0.25], ["S", "4f", "1/3", "2/3", 0.1228], ["S", "12k", 0.1685, 0.337, 0.6272]], "relaxed_in": "r²SCAN", "starting_structure": "a calculated one from the Materials Project"}, "ground_state": {"method": "r²SCAN", "program": "our DFT code", "energy_above_hull_meV_per_atom": 0, "magnetic_order": "ferromagnetic"}, "run_times": {"this_property": ["Our DFT code, r²SCAN single point with Bader charges (26 atoms, 180 k-points, spin-polarised): 72 s on 16 vCPUs (AMD EPYC)."]}}